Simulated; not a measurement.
{"formula": "Pb2ZrTiO6", "space_group": "R3m", "property": "point defect", "of": {"defect": "As on O's site", "site": ["O", "9b", 0.1768, 0.8232, 0.7987]}, "method": {"name": "HSE06 supercell at one k-point, with the atoms relaxed from where r²SCAN left them after a search in PBEsol, and corrected for its size, with r²SCAN's changes of energy in a larger supercell of 130 atoms", "program": "VASP 6.6.1, with our DFT code for the band gap and the permittivities, and pydefect 0.10.1 for the correction", "known_error": "This sort of defect wasn't checked systematically, but donors' levels deeper than 0.1 eV were 0.3 eV from measured ones on average, and anion vacancies' 0.5 eV; those tests had no larger supercell and no relaxation in the hybrid. This method failed a later check on impurities of many sorts, though it would have passed without the cases in Ge. It missed 11 of 52 measured levels, and we allowed at most a fifth. With each missed one put at a band edge, it was off by 17% of the gap on average, and a guess of mid-gap by 24%. That leaves out 54 more, which it hadn't settled or hadn't been run for. Of the 33 in hosts other than Ge it missed 2, and was off by 9%, against that guess's 24%."}, "notes": ["In such a compound of Pb and Ti, HSE06's gap may be too wide as well as too narrow, and the levels' depths err with it.", "The remaining notes are on the crystal's structure and ground state.", "In a wide-gap oxide of Ti, V, Nb, Ta, Mo or W, the gap in r²SCAN is typically 0 to 15% below the measured edge of absorption, by our tests."], "caution": "Some of these results are doubtful; see the notes after them.", "structure": {"cell": {"a": 5.735, "c": 14.245}, "sites": [["Pb", "3a", 0, 0, 0], ["Pb", "3a", 0, 0, 0.4975], ["Zr", "3a", 0, 0, 0.7296], ["Ti", "3a", 0, 0, 0.2297], ["O", "9b", 0.1667, 0.8333, 0.2936], ["O", "9b", 0.1768, 0.8232, 0.7987]], "relaxed_in": "r²SCAN", "starting_structure": "a calculated one from the Materials Project"}, "values": {"host_band_gap_eV": 3.9, "stable_charges": [3, -1], "further_charges_may_be_stable": true, "transition_levels": [{"charges": "+3/-1", "above_valence_band_eV": 2.2, "below_conduction_band_eV": 1.7}]}, "ground_state": {"method": "r²SCAN", "program": "our DFT code", "energy_above_hull_meV_per_atom": 31, "magnetic_order": "none"}, "notes_on_the_results": {"notes": ["Charges from +3 to −1 were calculated, in a supercell of 60 atoms whose images lie 10.0 Å apart. There, at one mean-value k-point, away from Γ, VASP relaxed 50 defect structures with PBEsol, and then, with r²SCAN, the best at each charge that the defect held. A relaxation stops, often at its first step in the second functional, once it is predicted to gain under 4 meV more in the first or 8 meV in the second, and that gain is counted. One that runs out of steps may have up to 50 meV left. The size correction (after Kumagai and Oba) uses a static permittivity of 30 to 171 by axis. Each of two sites of O had its own search through the charges. The numbers here are for the site O2, on which the defect costs least in r²SCAN, to within 0.05 eV, at a charge of +3.", "VASP then relaxed the perfect cell and five of the defect's structures in HSE06, on the same lattice. The perfect cell's atoms moved by up to 0.03 Å, which gained 0.04 eV, and the defect's structures were given the same moves beforehand. The valence-band top is the perfect cell's highest level, moved by r²SCAN's step from its k-point to the true top. The gap of 3.90 eV is HSE06's by our DFT code on r²SCAN's structure, plus the 0.02 eV by which relaxing widened it at the cell's k-point. These values leave out spin–orbit coupling, which narrows the ground state's gap by 0.04 eV.", "With r²SCAN, VASP also relaxed the states that are stable or nearly so in a larger supercell, of 130 atoms whose images lie 12.8 Å apart, and corrected them likewise. That changed their energies by −0.19 eV at +3, +0.09 eV at +2, +0.19 eV at +1, +0.14 eV at 0 and −0.06 eV at −1. HSE06 wasn't run in that cell, and its energies at those charges are given the same changes.", "As the Fermi level rises through the gap, the defect's charge goes from +3 to −1. (+3/−1) lies 2.20 eV above the valence-band top and 1.70 eV below the conduction-band bottom. It takes more than one electron at once (negative U), and there the charge +2 lies 0.49 eV higher, +1 lies 0.33 eV higher and 0 lies 0.50 eV higher.", "Counting from the valence-band top, the study from r²SCAN's energies, in HSE06's gap of 3.88 eV on r²SCAN's structure, has (+3/−1) at 2.14 eV.", "At a charge of −1, it has 1 Ti at 2.36 Å, 1 Zr at 2.52 Å and 3 Pb at 2.78 to 2.87 Å, where O had 1 Zr at 2.01 Å, 1 Ti at 2.10 Å and 3 Pb at 2.41 to 2.91 Å, and lies 0.3 Å off the site. At a charge of +3, it has 2 O at 1.82 Å, where O had 1 Zr at 2.01 Å, 1 Ti at 2.10 Å and 1 Pb at 2.41 Å (of which 1 Pb is now 2.74 Å away, 1 Zr is now 2.98 Å away and 1 Ti is now 2.35 Å away), and lies 0.9 Å off the site, and one Pb atom has moved 1.1 Å away from the defect's site.", "At a charge of +1 it can rearrange, but the best such structure that was found misses being stable by 0.33 eV where it comes nearest: it has 1 O at 1.90 Å, where O had 1 Zr at 2.01 Å, 1 Ti at 2.10 Å and 1 Pb at 2.41 Å (of which 1 Pb is now 2.83 Å away, 1 Zr is now 2.66 Å away and 1 Ti is now 2.35 Å away), and lies 0.4 Å off the site, and one Pb atom has moved 0.8 Å off its site.", "The defect's own relaxation in HSE06 gained 0.05 eV at +3, 0.08 eV at +2, 0.07 eV at +1, 0.06 eV at 0 and 0.18 eV at −1.", "At a charge of −1 at least one starting structure didn't settle, or rearranged the whole cell, and is left out.", "The levels on the other site are only for information, and are from r²SCAN's energies in the first supercell, counted from HSE06's valence-band top. On O1 it costs 0.17 eV more in mid-gap, and has (+3/−1) at 2.04 eV.", "No charge more positive than +3 was calculated, though it may reach one, so a level may be missing. Only the nearest neighbours are listed, so longer bonds may be left out. An element's sites are numbered in the order in which the structure lists them.", "The functionals r²SCAN, HSE06 and DD-RSH-CAM agree that this defect can turn positive (a donor level) or negative (an acceptor level), and that it is stable at a charge of +3 and −1. A level counts here however deep it is, and needn't dope the crystal. Further charges may be stable in each. The one level that can be compared is (+3/−1): r²SCAN, HSE06 and DD-RSH-CAM put it 55%, 56% and 57% of the way up their gaps, and differ by 2% of the gap. These results aren't independent: each hybrid starts from r²SCAN's structures and spins and tries no other charge, and r²SCAN takes HSE06's band edges.", "The remaining notes are on the crystal's structure and ground state.", "Another structure of this formula, one from the Materials Project in space group P4mm, lies 10 meV per atom below the crystal."]}, "run_times": {"this_property": ["Our DFT code, r²SCAN single point (10 atoms, 4×4×4 k-mesh): 6 s on 4 vCPUs (AMD EPYC).", "Our DFT code, HSE06 single point with band energies (10 atoms, 50 k-points, bands at 3 k-points): 34 s on 16 vCPUs (AMD EPYC).", "Our DFT code, r²SCAN single point with band energies (10 atoms, 5×5×5 k-mesh, bands at 4 k-points): 7 s on 4 vCPUs (AMD EPYC).", "Our DFT code, r²SCAN DFPT Γ-point phonons, permittivity and Born charges with their ground state (10 atoms, 4×4×4 k-mesh, further k-points of its own for the field's response): 17 s on 16 vCPUs (AMD EPYC).", "Our DFT code, r²SCAN DFPT Γ-point phonons with their ground state (10 atoms, 320 k-points): 36 s on 16 vCPUs (AMD EPYC).", "pydefect, finite-size charge corrections, 61 runs: 2 to 3 s each on 4 vCPUs (AMD EPYC), summing to 2.3 min.", "Its runs, timed or not, include those on the perfect crystal, and the semilocal search for the defect's structures."]}}